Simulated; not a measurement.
{"formula": "Ba2CuTeO6", "space_group": "C2/m", "property": "the electronic and static permittivities, Born charges and optical vibrations at Γ", "method": {"name": "the dielectric response, starting from the crystal as relaxed in LDA", "program": "our DFT code", "run_in": "LDA", "as_run": ["Our DFT code calculated the response to a field and the vibrations at Γ by perturbation theory in LDA, for the relaxed crystal, in its magnetic order and averaged over that order's domains."], "by_quantity": ["birefringence: LDA, of the electrons alone, at long wavelengths; in size", "refractive index: LDA, of the electrons alone, at long wavelengths"], "in_general": "Perturbation theory gives the electronic permittivity and, except in most magnets, the Born charges. Where it can't take the ground state's functional, another stands in. Harmonic vibrations give the ions' part. Against measurements, r²SCAN's electronic permittivity was typically 5% off (HSE06's 2%), at worst 31% high or 66% low, and the top frequency 3%. Across 120 crystals, r²SCAN's static permittivity was typically 4% off below 20, and 21% above. Our DFT code gives the electrons' response and force constants. A repeat uses VASP. Our own scripts take slopes where runs give only forces or Berry phases, impose symmetry and sum rules, find the modes, and apply Gonze and Lee's formulas.", "caveats": ["In our tests r²SCAN's ε∞ was 7% above measurement in GaAs, but 29% in Cu₂O, whose band edge has d states."]}, "notes": ["Our DFT code calculated the response to a field and the vibrations at Γ by perturbation theory in LDA, for the relaxed crystal, in its magnetic order and averaged over that order's domains."], "caution": "Some of these results are doubtful; see the notes after them.", "structure": {"cell": {"a": 10.05, "b": 5.623, "c": 10.046, "beta": 108.14}, "sites": [["Ba", "4i", 0.1303, 0, 0.3719], ["Ba", "4i", 0.2775, 0, 0.8486], ["Cu", "4i", 0.4103, 0, 0.2151], ["Te", "2a", 0, 0, 0], ["Te", "2d", 0, 0.5, 0.5], ["O", "4i", 0.1975, 0, 0.0992], ["O", "4i", 0.3599, 0, 0.5922], ["O", "8j", 0.0231, 0.2425, 0.8713], ["O", "8j", 0.1053, 0.2685, 0.6353]], "relaxed_in": "LDA", "starting_structure": "a calculated one from the Open Quantum Materials Database"}, "values": {"electronic_permittivity": 10.05, "static_permittivity": 22.9, "refractive_index": 3.17, "birefringence": 0.414, "lowest_optical_vibration_at_Γ_in_cm⁻¹": 34, "highest_vibration_at_Γ_without_the_longitudinal_shift_in_cm⁻¹": 670, "highest_vibration_at_Γ_with_the_longitudinal_shift_in_cm⁻¹": 681}, "notes_on_the_results": {"notes": ["Electronic permittivity ε∞, with the ions held: 11.57 along b, and from 8.93 to 9.64 in the plane of a and c, with a mean of 10.05. Well below the gap and above the vibrations, the mean gives a refractive index of 3.170, and the birefringence is 0.414. In LDA, whose gaps are usually too narrow, the least direct gap is only 0.37 eV, so the index and the figures that follow from it may be too large. In our tests r²SCAN's ε∞ was 7% above measurement in GaAs, but 29% in Cu₂O, whose band edge has d states.", "Born charges in e, as means over directions, with their range over an element's sites: Ba +2.88 to +2.97, Cu +1.76, Te +4.41 to +5.54, O −2.26 to −1.79.", "Static permittivity, with the ions free and the cell held: 22.9 along b, and from 19.6 to 26.2 in the plane of a and c, with a mean of 22.9. Of the 12.8 that the ions add to the mean, 1.78 comes from the vibration at 100 cm⁻¹ (kinetic energy 57% Ba, 17% Te, 13% Cu and 12% O), 1.28 from that at 124 cm⁻¹ (55% Ba, 18% O, 17% Te and 11% Cu) and 1.13 from that at 88 cm⁻¹ (83% Ba). The polar vibrations' mean frequency, weighted by what each adds and taken over inverse squares, is 142 cm⁻¹.", "Optical vibrations at Γ, without the longitudinal shift, run from 34 to 670 cm⁻¹, and number 57. The lowest one's kinetic energy is 60% O and 30% Ba, and the highest one's 89% O. With the field that a long polar wave brings, the highest frequency in any direction is 681 cm⁻¹."], "on_the_method": {"caveats": ["In LDA, whose gaps are usually too narrow, the least direct gap is only 0.37 eV, so the index and the figures that follow from it may be too large."]}}, "run_times": {"this_calculation": ["Our DFT code, LDA DFPT Γ-point phonons, permittivity and Born charges with their ground state (40 atoms, 80 k-points, 360-point k-mesh for the field's response in a reduced basis, spin-polarised): 4.1 h on 32 vCPUs (AMD EPYC)."]}}